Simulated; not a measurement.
{"formula": "Sr6SeS5", "space_group": "C2/m", "property": "point defect", "of": {"defect": "N on S's site", "site": ["S", "4h", 0, 0.1659, 0.5]}, "method": {"name": "r²SCAN+rVV10 supercell at one k-point, searched from several starting structures in PBEsol, corrected for its size, and set against HSE06's band edges", "program": "VASP 6.6.1, with our DFT code for the band edges and the permittivity, our DFT code for the search for higher spins, and pydefect 0.10.1 for the correction", "known_error": "Twenty-four acceptors' levels were 0.26 eV from measured ones on average, and mostly too deep; formation energies were 0.5 eV off for Schottky and Frenkel pairs, nearly all in halides, and a like calculation of neutral oxygen vacancies was 0.8 eV off."}, "notes": ["The remaining notes are on the crystal's structure and ground state.", "The gap in r²SCAN+rVV10 is typically 20 to 30% too narrow, by our tests."], "caution": "Some of these results are doubtful; see the notes after them.", "structure": {"cell": {"a": 7.416, "b": 12.844, "c": 7.414, "beta": 109.48}, "sites": [["Sr", "4i", 0.2543, 0, 0.7466], ["Sr", "8j", 0.2464, 0.3306, 0.7477], ["Se", "2a", 0, 0, 0], ["S", "2d", 0, 0.5, 0.5], ["S", "4g", 0, 0.3333, 0], ["S", "4h", 0, 0.1659, 0.5]], "relaxed_in": "r²SCAN+rVV10", "starting_structure": "a calculated one from the Alexandria database"}, "values": {"host_band_gap_eV": 3.35, "stable_charges": null, "transition_levels": [{"charges": "+3/+2", "above_valence_band_eV": null, "below_conduction_band_eV": null}, {"charges": "+2/+1", "above_valence_band_eV": null, "below_conduction_band_eV": null}, {"charges": "+1/0", "above_valence_band_eV": null, "below_conduction_band_eV": null}, {"charges": "0/-1", "above_valence_band_eV": 1.7, "below_conduction_band_eV": 1.65}], "formation_energy_with_fermi_level_at_valence_band_top_eV": {"+3": null, "+2": null, "+1": null, "0": 1.41, "-1": 3.12}, "formation_energy_with_fermi_level_in_mid_gap_eV": 1.41, "growth_for_these_energies": {"favours_the_defect": "most", "chemical_potentials_from_elements_at_0_K_eV": {"N": -1.03, "S": -4.41}, "in_equilibrium_with": ["N₂ gas at 1000 K and 1 bar", "solid SrS from the Materials Project", "solid Sr₂N from the Materials Project"]}, "unpaired_electrons": {"+3": null, "+2": null, "+1": null, "0": 1, "-1": 0}, "capture_of_a_carrier": {"charge_before": -1, "captures": "hole", "zero_phonon_line_eV": 1.7, "relaxation_energy_eV": 0.72, "mean_phonon_energy_meV": 21, "huang_rhys_factor": 33.8, "classical_barrier_to_nonradiative_capture_eV": 0.33, "emission_peak_if_radiative_eV": 0.98, "emission_width_at_300_K_eV": 0.47}}, "ground_state": {"method": "r²SCAN+rVV10", "program": "our DFT code", "energy_above_hull_meV_per_atom": 4, "magnetic_order": "none"}, "notes_on_the_results": {"notes": ["Charges from +3 to −1 were calculated, in a supercell of 48 atoms whose images lie 11.3 Å apart. There, at one mean-value k-point, away from Γ, VASP relaxed 21 defect structures with PBEsol, and then, with r²SCAN+rVV10, the best at each charge that the defect held. A relaxation stops, often at its first step in the second functional, once it is predicted to gain under 4 meV more in the first or 8 meV in the second, and that gain is counted. One that runs out of steps may have up to 50 meV left. The size correction (after Kumagai and Oba) uses a static permittivity of 10.3. Of three sites it is on the one that is lowest at a charge of −1, by 0.00 and 0.03 eV in PBEsol. Its other charges were started only there, and on another site its levels may differ.", "Aligned by the mean electrostatic potential, HSE06's valence-band top lies 0.38 eV below r²SCAN+rVV10's, and its conduction-band bottom 0.21 eV above r²SCAN+rVV10's, whose gap is 2.76 eV with the supercell's settings. Unless it is said below, a deep level stays put while those edges move, so its depth changes by that edge's shift.", "At a charge of −1, it has 6 Sr at 2.71 to 2.77 Å, where S had 6 Sr at 2.99 to 3.04 Å. At a charge of 0, with one unpaired electron and 93% of the atoms' spin on one N, it has 6 Sr at 2.84 to 2.92 Å, where S had 6 Sr at 2.99 to 3.04 Å. At a charge of +1, with two unpaired electrons and 91% of the atoms' spin on one N, it has 6 Sr at 2.98 to 3.18 Å, where S had 6 Sr at 2.99 to 3.04 Å. At a charge of +2, with one unpaired electron and 77% of the atoms' spin on one N, it has 1 S at 1.67 Å and 2 Sr at 2.45 Å, where S had 6 Sr at 2.99 to 3.04 Å (of which 4 Sr are now 3.94 to 5.20 Å away), and lies 2.4 Å off the site. At a charge of +3, with two unpaired electrons and 65% of the atoms' spin on one N, it has 1 S at 1.59 Å and 2 Sr at 2.58 Å, where S had 6 Sr at 2.99 to 3.04 Å (of which 4 Sr are now 4.24 to 5.59 Å away), and lies 2.8 Å off the site.", "These energies put the crystal 4 meV per atom above its competing phases of other formulas, which is within the functional's error, so it is taken as level with them, which narrows the chemical potentials' range or fixes them.", "Where a closed shell's last filled and first empty orbitals lay close in energy and were at least partly localised, our DFT code relaxed it in r²SCAN+rVV10 both without spin and as a triplet. For the charge of +3, where they lay 0.20 eV apart, the triplet was then relaxed in VASP too, and there it lies 0.63 eV lower than the closed shell, and so takes its place. No state with opposed spins and no net moment was sought.", "At a charge of −1 the defect can capture a hole from the valence-band top, which frees 1.70 eV. The atoms then move, by 3.5 amu^½ Å in mass-weighted distance, and give 0.72 eV to phonons, so the emission peaks at 0.98 eV. Of that relaxation, 0.24 eV is the correction for the cell's size, mostly for the ions' polarisation beyond it. The motion and its forces are only those within the cell. By the forces that set off that motion, the phonons' mean energy is 21 meV, and so the Huang–Rhys factor is 34. That makes the band 0.29 eV wide at half its height in the cold, and 0.47 eV at 300 K. The two states' parabolas cross 0.33 eV up, which is the classical barrier to capture without light. Any error in HSE06's gap passes into these energies. Stiff modes rule the phonons' mean energy, so the Huang–Rhys factor is a lower bound. In our tests in GaN, this method's emission peaks were 0.15 to 0.9 eV too low.", "This method gives each carrier all of its band edge's move from r²SCAN to HSE06, or none of it, though a carrier may really take a part. Carriers that several atoms near the defect share are given none, which may leave the calculated state too low at a charge of +3. That leaves the list of stable charges and the levels (+2/+1) and (+1/0) unsettled.", "N₂ is taken as no richer than at 1000 K and 1 bar, and all else is at 0 K. With the Fermi level near enough to the valence-band top, or less than 0.24 eV below the conduction-band bottom, its energy is below zero, so it would form until it had pushed the Fermi level back.", "The charge +1 came out stable by no more than this method's error, so it may not be stable at all. Each charge's spin was chosen at a k-point that splits degenerate levels, and in PBEsol unless another came close there or a triplet was run as above, so a higher one may be the true one. At a charge of +2 and +3 it has moved so far that it is really an interstitial beside a vacancy. Only the nearest neighbours are listed, so longer bonds may be left out. HSE06 often makes so wide a gap too narrow, by a few tenths of an eV or, in the widest, by over 2 eV, so levels may lie further from one edge or both than is given, and one just inside the true gap may be missed. The edges' error also passes into the formation energies of charged states, and of those with a shallow or localised carrier.", "With two or more holes, this defect may have a lower structure than the search found, since the atoms around it can then bond or move in more ways than were tried. So the values that this is likeliest to change aren't given, and the others are for the structures that were found."]}, "run_times": {"this_property": ["Our DFT code, r²SCAN single point, 2 runs (12 atoms): 9 s (3×3×3 k-mesh) and 21 s (5×5×5 k-mesh) on 4 vCPUs (AMD EPYC).", "Our DFT code, r²SCAN single point with band energies (12 atoms, 3×3×3 k-mesh, bands at 77 k-points): 9 s on 16 vCPUs (AMD EPYC).", "Our DFT code, r²SCAN single point with band energies, 2 runs (12 atoms, 3×3×3 k-mesh): 11 s (bands at 17 k-points) and 13 s (bands at 18 k-points) on 4 vCPUs (AMD EPYC).", "Our DFT code, HSE06 single point with band energies, 2 runs (12 atoms, 3×3×3 k-mesh): 45 s (bands at 3 k-points) and 54 s (bands at 1 k-point) on 16 vCPUs (AMD EPYC).", "Our DFT code, r²SCAN single point with band energies (12 atoms, 4×4×4 k-mesh, bands at 4 k-points): 11 s on 4 vCPUs (AMD EPYC).", "Our DFT code, r²SCAN DFPT Γ-point phonons, permittivity and Born charges with their ground state (12 atoms, 3×3×3 k-mesh, further k-points of its own for the field's response): 36 s on 16 vCPUs (AMD EPYC).", "pydefect, finite-size charge corrections, 26 runs: 2 to 3 s each on 4 vCPUs, summing to 53 s.", "Our DFT code, r²SCAN+rVV10 relaxation of a supercell's atoms, to compare its spins, 2 runs (48 atoms, 1 k-point): 3.5 min (3 steps) and 7.6 min (spin-polarised, 4 steps) on 4 vCPUs (Intel Xeon).", "Its runs, timed or not, include those on the perfect crystal, and any on an element, but not those behind its hull of competing phases."]}}